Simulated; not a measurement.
{"formula": "Ge", "space_group": "P4_32_12", "property": "Raman spectrum", "method": {"name": "harmonic modes at Γ, from force constants, Born charges and Raman tensors by perturbation theory in r²SCAN, with Placzek's formula for a powder's areas at 532 nm and 300 K, off resonance", "program": "The DFT code, with our own scripts for the modes, their symmetries and their areas", "known_error": "In our tests on 40 insulators, half of 110 measured Raman lines were met within 1.4%, and nine in ten within 7%; the line of largest area was the one that is measured strongest in 8 of 10 crystals (whose spectra we took from memory), and no efficiency was set against a measured one."}, "notes": ["Strongest means of largest area. Widths aren't calculated, and a narrow line may stand taller.", "Only a few kinds of bond are examined in naming a mode's motion, so it may also stretch others.", "Polar modes are given at their transverse frequencies, with only the Raman area that is scattered within about 15 cm⁻¹ of those. Their longitudinal and oblique waves scatter at other frequencies, and are left out of the lines, the total and the shares.", "Stability away from Γ wasn't calculated.", "The remaining notes are on the crystal's structure and ground state.", "The measured crystal that matches it was made under high pressure, and may be only metastable at normal pressure.", "A real form can lie above another if it is made at high pressure or temperature. DFT can also misrank two forms, as r²SCAN puts rutile above anatase, and hcp Co above bcc."], "caution": "Some of these results are doubtful; see the notes after them.", "structure": {"cell": {"a": 5.948, "c": 7.09}, "sites": [["Ge", "4a", 0.0846, 0.0846, 0], ["Ge", "8b", 0.1272, 0.6692, 0.9944]], "relaxed_in": "r²SCAN", "starting_structure": "a measured one from the Crystallography Open Database"}, "values": {"lines_allowed_by_symmetry": 21, "strongest_line_cm-1": 90, "strongest_line_percent_of_area": 24, "strongest_line_efficiency_1e-9_per_cm_per_sr": 81000, "total_efficiency_1e-9_per_cm_per_sr": 340000, "lines": [{"frequency_cm-1": 59, "symmetry": "B1", "area_percent_of_strongest": 6}, {"frequency_cm-1": 83, "symmetry": "E", "area_percent_of_strongest": 14}, {"frequency_cm-1": 90, "symmetry": "A1", "area_percent_of_strongest": 100}, {"frequency_cm-1": 90, "symmetry": "E", "area_percent_of_strongest": 4}, {"frequency_cm-1": 95, "symmetry": "B2", "area_percent_of_strongest": "<1"}, {"frequency_cm-1": 96, "symmetry": "B1", "area_percent_of_strongest": 2}, {"frequency_cm-1": 106, "symmetry": "A1", "area_percent_of_strongest": 54}, {"frequency_cm-1": 156, "symmetry": "E", "area_percent_of_strongest": 10}, {"frequency_cm-1": 184, "symmetry": "E", "area_percent_of_strongest": 17}, {"frequency_cm-1": 190, "symmetry": "A1", "area_percent_of_strongest": 12}, {"frequency_cm-1": 193, "symmetry": "B2", "area_percent_of_strongest": "<1"}, {"frequency_cm-1": 212, "symmetry": "B1", "area_percent_of_strongest": 39, "kinetic_energy_and_motion": "stretches Ge–Ge"}, {"frequency_cm-1": 217, "symmetry": "B2", "area_percent_of_strongest": 5, "kinetic_energy_and_motion": "stretches Ge–Ge"}, {"frequency_cm-1": 223, "symmetry": "E", "area_percent_of_strongest": 2, "kinetic_energy_and_motion": "stretches Ge–Ge"}, {"frequency_cm-1": 227, "symmetry": "B1", "area_percent_of_strongest": 43, "kinetic_energy_and_motion": "stretches Ge–Ge"}, {"frequency_cm-1": 244, "symmetry": "E", "area_percent_of_strongest": 69, "kinetic_energy_and_motion": "stretches Ge–Ge"}, {"frequency_cm-1": 268, "symmetry": "E", "area_percent_of_strongest": "<1", "kinetic_energy_and_motion": "stretches Ge–Ge"}, {"frequency_cm-1": 272, "symmetry": "A1", "area_percent_of_strongest": 37, "kinetic_energy_and_motion": "stretches Ge–Ge"}, {"frequency_cm-1": 274, "symmetry": "E", "area_percent_of_strongest": "<1", "kinetic_energy_and_motion": "stretches Ge–Ge"}, {"frequency_cm-1": 274, "symmetry": "B1", "area_percent_of_strongest": 1, "kinetic_energy_and_motion": "stretches Ge–Ge"}, {"frequency_cm-1": 285, "symmetry": "B2", "area_percent_of_strongest": 2, "kinetic_energy_and_motion": "stretches Ge–Ge"}], "optical_modes_by_where_symmetry_allows_them": {"Raman": "4A1 + 5B1 + 4B2", "infrared": "4A2", "Raman and infrared": "8E"}, "mean_electronic_permittivity": 26.26}, "measured": ["Measured on Ge (Fd-3m): electronic permittivity 16 (square of refractive index).", "Measured on Ge (Fd-3m): electronic permittivity 15.8.", "Measured on Ge (diamond, Fd-3m): electronic permittivity 16 (298 K)."], "ground_state": {"method": "r²SCAN", "program": "dft", "energy_above_hull_meV_per_atom": 177, "magnetic_order": "none"}, "notes_on_the_results": {"notes": ["The line at 244 cm⁻¹ is 69% as strong as the strongest, so the calculation's error could make them change places.", "In the vibration at 90 cm⁻¹, with the largest move of an atom taken as 0.1 Å, the first-order changes of length include +0.01 to +0.03 Å for Ge–Ge (2.48 to 2.51 Å long, and changing most at 2.51).", "For the three strongest lines, the sites with at least 15% of the kinetic energy are: Ge2 (63%) and Ge1 (37%) in the A1 line at 90 cm⁻¹; Ge2 (69%) and Ge1 (31%) in the E line at 244 cm⁻¹; Ge2 (94%) in the A1 line at 106 cm⁻¹. An element's sites are numbered in the structure's order.", "With a least direct gap of only 0.72 eV in r²SCAN, the Raman strengths are rough, and in our test a gap of 1.2 eV gave ZnO the wrong strongest line. They grow fast as a gap narrows, so any error in the gap shows in them, and a laser of 2.33 eV that is near the real gap, or above it, gives other strengths, by resonance.", "The remaining notes are on the crystal's structure and ground state.", "Another structure of this formula, a measured one (COD 9011999) in space group Fd-3m, lies 176 meV per atom below the crystal.", "At its size, the gap in r²SCAN is typically 20 to 40% too narrow, by our tests, and can be under half the real one."]}, "run_times": {"this_property": ["r²SCAN DFPT Γ-point phonons, permittivity and Born charges with their ground state (12 atoms, 150 k-points, further k-points of its own for the field's response): 1.9 min on 16 vCPUs (AMD EPYC).", "r²SCAN DFPT Raman tensors and χ⁽²⁾ with their ground state (12 atoms, 4×4×4 k-mesh, 648-point k-mesh for the density and further k-points of its own for the field's response): 31 min on 16 vCPUs (Intel Xeon).", "Together these used 8.8 vCPU-hours."]}}